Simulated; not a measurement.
{"formula": "Sc2Bi", "space_group": "P4/nmm", "property": "electric field gradients and quadrupole couplings", "method": {"name": "r²SCAN", "program": "dft", "known_error": "In our tests on 74 crystals, none a known magnet or with a U, 83 quadrupole couplings lay typically 10% from the measured ones, but small ones can be far off, and in four salts with nearly degenerate d orbitals Fe's Mössbauer splittings were mostly 1.6 to 3 times too large."}, "notes": ["The gradients are for atoms at rest. Vzz is the tensor's principal value of largest size. A coupling is the size of eQVzz/h, for the isotope's tabulated quadrupole moment Q (Stone, IAEA, INDC(NDS)-0833, 2021, and for Bi arXiv:2503.19488). A site's number counts its element's sites in the structure's order. The gradients are calculated with harder PAW data than usual, which can change the gradients at elements other than Bi by about a tenth.", "Spin–orbit coupling is left out, which can move the gradients at and beside Bi. In our tests it moved some heavy elements' by next to nothing, and Bi's in Bi₂Se₃ by over half.", "The gradients are those of the magnetic state, whose order, uneven filling of the orbitals or slight distortion can give a site a gradient or an asymmetry that the structure's symmetry forbids. Where it makes a site's atoms differ, the largest is given. An NQR line leaves out the hyperfine field of that order, which would split it.", "The remaining notes are on the crystal's structure and ground state.", "r²SCAN can give a metal moments that are too large, or that the real one lacks, and can choose the wrong order."], "caution": "Some of these results are doubtful; see the notes after them.", "values": {"sites": {"Sc1": {"Vzz_1e21_V_per_m2": 0.58, "asymmetry": 0.0, "isotope": "45Sc", "quadrupole_coupling_size_MHz": 3.11, "highest_NQR_line_MHz": 0.666}, "Sc2": {"Vzz_1e21_V_per_m2": -3.32, "asymmetry": 0.0, "isotope": "45Sc", "quadrupole_coupling_size_MHz": 17.7, "highest_NQR_line_MHz": 3.78}, "Bi": {"Vzz_1e21_V_per_m2": 1.14, "asymmetry": 0.0, "Vzz_axis": "along c (towards a neighbouring Sc)", "isotope": "209Bi", "quadrupole_coupling_size_MHz": 11.6, "highest_NQR_line_MHz": 1.93}}}, "structure": {"origin_choice": 2, "cell": {"a": 4.296, "c": 7.986}, "sites": [["Sc", "2a", 0.75, 0.25, 0], ["Sc", "2c", 0.25, 0.25, 0.3389], ["Bi", "2c", 0.25, 0.25, 0.7158]], "relaxed_in": "r²SCAN", "starting_structure": "a calculated one from the Open Quantum Materials Database"}, "ground_state": {"method": "r²SCAN", "program": "dft", "energy_above_hull_meV_per_atom": 0, "magnetic_order": "ferromagnetic", "kind_of_order_is_decided_in_this_method": false}, "notes_on_the_results": {"notes": ["By Löwdin's projections, Bi's p orbital along the axis of Vzz holds 1.38 electrons, and the two across it 1.36 each on average. These counts move charge from anions to cations, so they compare only between sites with like neighbours, and to about 0.03 electron. In our tests an imbalance of under 0.2 electron followed the gradient poorly.", "At Sc1 and Sc2, a coarser mesh of k-points may change the gradient by up to a quarter, or by 0.04 × 10²¹ V/m² where it is small.", "The remaining notes are on the crystal's structure and ground state.", "The magnetic order is undecided, since the lowest states are too close to rank with confidence."]}, "run_times": {"this_property": ["r²SCAN single point with electric field gradients, 2 runs (6 atoms, spin-polarised, 800 eV cutoff): 58 s (1,280 k-points) and 79 s (2,700 k-points) on 16 vCPUs (AMD EPYC).", "r²SCAN single point (6 atoms, 576 k-points, spin-polarised): 44 s on 4 vCPUs (AMD EPYC).", "Together these used 39 vCPU-minutes."]}}